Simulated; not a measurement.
{"formula": "Ag3InGa2", "space_group": "Pmmn", "property": "orbital make-up of the electronic states", "method": {"name": "r²SCAN, with Löwdin's projections of the states", "program": "our DFT code", "known_error": "In our tests on 61 crystals, our DFT code and VASP agreed within 0.05 eV on a centre and 1 point on a share nine times in ten, but another choice of orbitals often changes a share by 10 to 60% of itself, and typically moves a centre by 0.1 eV, or by 0.3 for an early metal's d and 0.7 for a metal's p."}, "notes": ["Our DFT code projects the states on free atoms' orbitals, made orthogonal by Löwdin's method, and our own script averages over energy, so counts and shares are approximate.", "A shell's centre is the mean energy of the middle 80% of its filled states, over all its element's atoms, and its marks are the means around their 10% and 90% points. Its count includes its share of the bonds, so a formally empty shell has one too.", "Energies are from the Fermi level, and states are counted down to −12 eV, or −17 for In 5s, In 5p, Ga 4s and Ga 4p. A shell may have gaps between its marks, so its centre is a mean and needn't be a level. Weight in a distant band can pull a mark far out, and the centre too.", "Densities of states are of both spins, and are converged to about 5%, except beside narrow peaks and in dips. Those at the Fermi level are averaged over about 0.1 eV, so beside a steep edge they take in its tail.", "The rest of the states lies in shells that aren't named, such as most elements' outer s, or in no orbital, as between the atoms. Most metals' empty p shells aren't projected on, so their neighbours' counts and shares take in part of that weight.", "These states are calculated without spin–orbit coupling, which would split In 5p."], "values": {"filled_shells": {"Ag 4d": {"electrons_per_atom": 9.8, "centre_eV": -5.41, "lower_mark_eV": -6.5, "upper_mark_eV": -4.3}, "In 5s": {"electrons_per_atom": 1.2, "centre_eV": -5.69, "lower_mark_eV": -9.5, "upper_mark_eV": -1.4}, "In 5p": {"electrons_per_atom": 2.2, "centre_eV": -4.02, "lower_mark_eV": -8.4, "upper_mark_eV": -0.7}, "Ga 4s": {"electrons_per_atom": 1.3, "centre_eV": -6.03, "lower_mark_eV": -9.6, "upper_mark_eV": -1.4}, "Ga 4p": {"electrons_per_atom": 2.2, "centre_eV": -3.76, "lower_mark_eV": -8.0, "upper_mark_eV": -0.7}}, "states_at_the_fermi_level_per_eV_per_atom": 0.31, "mean_states_per_eV_per_atom_in_ranges_from_the_fermi_level": {"−1.5 to 0 eV": 0.27, "−0.3 to 0 eV": 0.26, "0 to 0.3 eV": 0.32, "0 to 1.5 eV": 0.32}, "shares_at_the_fermi_level_percent": {"Ga 4p": 41, "In 5p": 18, "Ga 4s": 11, "Ag 4d": 11, "In 5s": 4, "the rest": 14}, "states_at_the_fermi_level_per_eV_per_atom_of_its_element": {"Ag 4d": 0.067, "In 5s": 0.078, "In 5p": 0.34, "Ga 4s": 0.1, "Ga 4p": 0.38}}, "structure": {"origin_choice": 2, "cell": {"a": 3.948, "b": 9.939, "c": 5.579}, "sites": [["Ag", "2a", 0.25, 0.25, 0.1341], ["Ag", "4e", 0.25, 0.5788, 0.127], ["In", "2a", 0.25, 0.25, 0.6324], ["Ga", "4e", 0.25, 0.5768, 0.6362]], "relaxed_in": "r²SCAN", "starting_structure": "a calculated one from the Alexandria database"}, "ground_state": {"method": "r²SCAN", "program": "our DFT code", "energy_above_hull_meV_per_atom": 62, "magnetic_order": "none"}, "notes_on_the_results": {"notes": ["Within 1.5 eV of the Fermi level the density of states, per eV and atom and averaged over about 0.1 eV, is highest (0.34) at the lower end of that range. Within 1.5 eV of the Fermi level it is lowest (0.23) at −0.40 eV."]}, "run_times": {"this_property": ["Our DFT code, r²SCAN single point with density of states (12 atoms, 252 k-points, 1,428-point k-mesh for the density of states): 41 s on 16 vCPUs (AMD EPYC)."]}}